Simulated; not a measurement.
{"formula": "Co2NbIn", "space_group": "Fm-3m", "property": "relaxed structure and formation energy", "method": {"name": "r²SCAN", "program": "dft", "known_error": "On magnetic metals in our tests, it missed measured formation enthalpies by 0.08 eV per atom and volumes by 2% on average. Its competing phases and elements may have used one too. Put on one zero, their energies agreed within 0.13 meV per atom in nine of ten, but about one magnetic run in fifty ended in another state."}, "notes": ["A learned potential took the relaxation's first steps, and DFT finished it. No distortion of lower symmetry was looked for, except any that an order of spins or orbitals brings, so the crystal may be unstable against one.", "The hull is built from a list of measured and predicted phases of these elements, in the same method. Most of those were relaxed by a learned potential and then loosely by DFT, which in a few left the potential's cell as it was.", "In our tests the cohesive energies of 22 transition metals missed by 0.4 eV per atom on average, and a compound carries its elements' errors in proportion.", "The states at the Fermi level are averaged over about 0.1 eV.", "Our list of phases has no other structure of this formula, so none was compared.", "r²SCAN puts the magnetic metals Cr, Fe and Co too low in energy beside many of their compounds, so one that has been made can seem unstable, most of all where that element is among its competing phases. In our tests, the formation energies of CoSb, Co₂P, Zr₂Co, HfCo₂, FeGe, FeSi and Cr₃Si lay about 0.1 to 0.2 eV per atom above measured ones, but those of Pt's alloys with Cr or Fe (CrPt₃, FePt, FePt₃ and Fe₃Pt) lay about as far below.", "r²SCAN can give a metal moments that are too large, or that the real one lacks, and can choose the wrong order."], "values": {"formation_energy_eV_per_atom": -0.133, "energy_above_hull_meV_per_atom": 0, "cohesive_energy_eV_per_atom": 4.7, "band_gap_eV": 0.0, "states_at_fermi_level_per_eV_per_atom": 0.21, "unenhanced_sommerfeld_coefficient_mJ_per_K2_per_mol_of_atoms": 0.49, "density_g_per_cm3": 9.34, "volume_Å3_per_atom": 14.47, "magnetic_order": "ferromagnetic", "kind_of_order_is_decided_in_this_method": true, "net_moment_μB_per_formula_unit": 2.0, "dimensions_of_bonding": 3, "is_polar": false, "nearest_neighbours_Å": {"Co–In": 2.66, "Co–Nb": 2.66}, "neighbours": {"Co": "4 Nb at 2.66 Å, 4 In at 2.66 Å and 6 Co at 3.07 Å", "Nb": "8 Co at 2.66 Å and 6 In at 3.07 Å", "In": "8 Co at 2.66 Å and 6 Nb at 3.07 Å"}, "lowest_mixture_of_other_formulas": [{"formula": "Nb2In5", "space_group": "P4/mbm", "share_of_atoms": 0.35, "formation_energy_eV_per_atom": -0.135, "structure_is_by_analogy": true}, {"formula": "Co", "share_of_atoms": 0.35}, {"formula": "NbCo", "space_group": "Pm-3m", "share_of_atoms": 0.3, "formation_energy_eV_per_atom": -0.127, "structure_is_from": "the Materials Project"}], "energy_above_that_mixture_meV_per_atom": -48}, "structure": {"cell": {"a": 6.14}, "sites": [["Co", "8c", 0.25, 0.25, 0.25], ["Nb", "4a", 0, 0, 0], ["In", "4b", 0.5, 0.5, 0.5]], "relaxed_in": "r²SCAN", "before_relaxation": {"source": "a calculated one from the Open Quantum Materials Database", "space_group": "Fm-3m", "cell": {"a": 6.163}, "sites": [["Co", "8c", 0.25, 0.25, 0.25], ["Nb", "4a", 0, 0, 0], ["In", "4b", 0.5, 0.5, 0.5]]}}, "notes_on_the_results": {"notes": ["The formation energy is relative to ferromagnetic fcc Co (lower in r²SCAN than its usual form), bcc Nb and tetragonal In.", "The relaxed crystal is itself among the listed phases, one built by analogy with a form of Co₂NbAl.", "Its electrons could fill whole bands, but these overlap the next by at least 1.20 eV."]}, "run_times": {"relaxation_and_ground_state": ["The learned potential PET-OMat, first guess at the structure, which DFT may not use (4 atoms): 14 s on 4 vCPUs (AMD EPYC).", "r²SCAN single point, 10 runs: from 5 s (4 atoms, 9×9×9 k-mesh, light settings) to 29 s (8 atoms, 720 k-points, spin-polarised) on 4 vCPUs (AMD EPYC), summing to 2.1 min.", "r²SCAN single point, 2 runs (16 atoms, spin-polarised): 11 s (256 k-points, light settings) and 18 s (384 k-points) on 16 vCPUs (AMD EPYC).", "r²SCAN relaxation (4 atoms, 9×9×9 k-mesh, spin-polarised, 4 steps): 8 s on 4 vCPUs (AMD EPYC).", "r²SCAN relaxation, 4 runs (spin-polarised): from 9 s (4 atoms, 15×15×15 k-mesh, 4 steps) to 21 s (16 atoms, 243 k-points, 5 steps) on 16 vCPUs (AMD EPYC), summing to 62 s.", "r²SCAN single point with band energies, 2 runs (4 atoms, 15×15×15 k-mesh, spin-polarised): 15 s (bands at 11 k-points) and 18 s (bands at 132 k-points) on 4 vCPUs (AMD EPYC).", "Together these used 36 vCPU-minutes."]}}